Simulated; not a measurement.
{"formula": "LiGaSiO4", "space_group": "Pna2_1", "property": "electronic permittivity and Born charges", "method": {"name": "HSE06 perturbation theory, with the ions held, on the structure from r²SCAN", "program": "dft", "known_error": "In our tests of HSE06 on 19 crystals without moments, the electronic permittivity was typically 2% from the measured one, and at worst 35% too low."}, "notes": ["The indices and the reflectance, at normal incidence, hold well below the gap and above the vibrations, and the polarisability is by Clausius and Mossotti's relation. A single permittivity is a mean over directions, and the single index and the reflectance follow from the mean electronic permittivity. The principal indices are listed lowest first, and the birefringence is their spread.", "Tensors have x along a and y in the plane of a and b, and a Born tensor is that of the atom at its site's listed position, with a row for each direction of the field. An element's sites are numbered in the structure's order.", "The structure's stability wasn't tested in HSE06.", "The remaining notes are on the crystal's structure and ground state.", "The gap in r²SCAN is typically 20 to 30% too narrow, by our tests."], "structure": {"cell": {"a": 10.106, "b": 6.632, "c": 4.965}, "sites": [["Li", "4a", 0.1486, 0.0096, 0], ["Ga", "4a", 0.1702, 0.5103, 0.0036], ["Si", "4a", 0.0925, 0.2701, 0.5047], ["O", "4a", 0.0651, 0.7333, 0.9389], ["O", "4a", 0.1194, 0.2796, 0.8285], ["O", "4a", 0.1592, 0.0627, 0.3914], ["O", "4a", 0.1682, 0.4613, 0.3678]], "relaxed_in": "r²SCAN", "starting_structure": "a calculated one from the Materials Cloud three-dimensional crystals database, as copied in the data set Massive Atomic Diversity"}, "values": {"electronic_permittivity": 2.57, "refractive_index": 1.6, "principal_refractive_indices": [1.587, 1.608, 1.611], "birefringence": 0.024, "reflectance_below_the_gap": 0.054, "electronic_polarisability_Å3_per_formula_unit": 6.81, "electronic_permittivity_tensor": [[2.6, 0, 0], [0, 2.52, 0], [0, 0, 2.59]], "born_charges_e": [{"site": "Li", "mean": 1.09, "tensor": [[1.02, 0.04, 0], [0.03, 1.18, 0.01], [-0.05, -0.03, 1.06]]}, {"site": "Ga", "mean": 2.73, "tensor": [[2.76, -0.12, -0.07], [0.29, 2.59, -0.14], [0.09, 0.18, 2.84]]}, {"site": "Si", "mean": 3.02, "tensor": [[3.21, -0.35, 0.01], [-0.19, 2.8, 0.25], [-0.17, -0.39, 3.05]]}, {"site": "O1", "mean": -1.71, "tensor": [[-2.42, 0.33, 0.08], [0.22, -1.57, 0.04], [0.03, -0.02, -1.14]]}, {"site": "O2", "mean": -1.72, "tensor": [[-1.2, 0, -0.22], [-0.09, -1.64, -0.37], [-0.22, -0.29, -2.31]]}, {"site": "O3", "mean": -1.72, "tensor": [[-1.92, 0.58, -0.02], [0.59, -1.78, -0.26], [0.01, -0.14, -1.44]]}, {"site": "O4", "mean": -1.69, "tensor": [[-1.45, -0.18, 0.11], [-0.33, -1.58, 0.46], [0.22, 0.58, -2.06]]}]}, "ground_state": {"method": "r²SCAN", "program": "dft", "energy_above_hull_meV_per_atom": 25, "magnetic_order": "none"}, "notes_on_the_results": {"notes": ["The remaining notes are on the crystal's structure and ground state.", "The crystal lies 25 meV per atom above another structure of this formula, a measured one (COD 8104244) in space group R3."]}, "run_times": {"this_property": ["HSE06 single point (28 atoms, 8 k-points): 50 s on 16 vCPUs (Intel Xeon).", "HSE06 DFPT permittivity and Born charges with their ground state (28 atoms, 8 k-points, further k-points of its own for the field's response): 68 s on 16 vCPUs (AMD EPYC).", "Together these used 31 vCPU-minutes."]}}